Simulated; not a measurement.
{"formula": "Mg3WIr4", "space_group": "P4/mmm", "property": "relaxed structure and formation energy", "method": {"name": "r²SCAN", "program": "our DFT code", "known_error": "On alloys and other crystals with few anions or none in our tests, it missed measured formation enthalpies by 0.05 eV per atom and volumes by 1.5% on average. Its competing phases and elements may have used any of our builds. Put on one zero, their energies agreed within 0.13 meV per atom in nine of ten, but about one magnetic run in fifty ended in another state."}, "notes": ["A learned potential took the relaxation's first steps, and DFT finished it. No distortion of lower symmetry was looked for, except any that an order of spins or orbitals brings, so the crystal may be unstable against one.", "The values with spin–orbit coupling rest on a further run, with no atom moved. All the others leave it out. In our tests on six compounds, our DFT code and VASP differed by 0.01 eV per atom on average in the coupling's effect on the formation energy.", "The hull is built from a list of measured and predicted phases of these elements, in the same method. Most of those were relaxed by a learned potential and then loosely by DFT, which in a few left the potential's cell as it was.", "In our tests the cohesive energies of 22 transition metals missed by 0.4 eV per atom on average, and a compound carries its elements' errors in proportion.", "The states at the Fermi level are averaged over about 0.1 eV.", "A label such as Mg1 counts that element's sites, in the structure's order.", "The formation energy is relative to hcp Mg, bcc W and fcc Ir.", "Our list of phases has no other structure of this formula, so none was compared."], "structure": {"cell": {"a": 4.362, "c": 6.208}, "sites": [["Mg", "1a", 0, 0, 0], ["Mg", "1b", 0, 0, 0.5], ["Mg", "1c", 0.5, 0.5, 0], ["W", "1d", 0.5, 0.5, 0.5], ["Ir", "4i", 0, 0.5, 0.2579]], "relaxed_in": "r²SCAN", "before_relaxation": {"source": "a guess, made by putting other elements into another crystal's structure, and relaxing or resizing it with learned potentials", "space_group": "P4/mmm", "cell": {"a": 4.393, "c": 6.163}, "sites": [["Mg", "1a", 0, 0, 0], ["Mg", "1b", 0, 0, 0.5], ["Mg", "1c", 0.5, 0.5, 0], ["W", "1d", 0.5, 0.5, 0.5], ["Ir", "4i", 0, 0.5, 0.2592]]}}, "values": {"formation_energy_eV_per_atom": -0.421, "energy_above_hull_meV_per_atom": 0, "cohesive_energy_eV_per_atom": 5.62, "band_gap_eV": 0.0, "states_at_fermi_level_per_eV_per_atom": 0.16, "unenhanced_sommerfeld_coefficient_mJ_per_K2_per_mol_of_atoms": 0.38, "density_g_per_cm3": 14.42, "volume_Å3_per_atom": 14.77, "magnetic_order": "none", "formation_energy_with_spin_orbit_eV_per_atom": -0.404, "band_gap_with_spin_orbit_eV": 0.0, "states_at_fermi_level_with_spin_orbit_per_eV_per_atom": 0.15, "dimensions_of_bonding": 3, "is_polar": false, "nearest_neighbours_Å": {"Mg–Ir": 2.65, "W–Ir": 2.65}, "neighbours": {"Mg1": "8 Ir at 2.71 Å and 6 Mg (4 at 3.08 and 2 at 3.10 Å)", "Mg2": "8 Ir at 2.65 Å, 4 W at 3.08 Å and 2 Mg at 3.10 Å", "Mg3": "8 Ir at 2.71 Å, 4 Mg at 3.08 Å and 2 W at 3.10 Å", "W": "8 Ir at 2.65 Å and 6 Mg (4 at 3.08 and 2 at 3.10 Å)", "Ir": "6 Mg (2 at 2.65 and 4 at 2.71 Å), 2 W at 2.65 Å and 5 Ir (1 at 3.01 and 4 at 3.08 Å)"}, "lowest_mixture_of_other_formulas": [{"formula": "Mg5WIr6", "space_group": "Immm", "share_of_atoms": 0.75, "formation_energy_eV_per_atom": -0.419, "structure_is_by_analogy": true}, {"formula": "MgWIr2", "space_group": "P4/mmm", "share_of_atoms": 0.25, "formation_energy_eV_per_atom": -0.377, "structure_is_from": "Alexandria"}], "energy_above_that_mixture_meV_per_atom": -13}, "notes_on_the_results": {"notes": ["The relaxed crystal is itself among the listed phases, one built by analogy with a form of Mg₃TaIr₄.", "No lower state came from starting with parallel spins.", "It has no gap, as the valence and conduction bands overlap, by at least 0.64 eV.", "With spin–orbit coupling it has no gap, as the valence and conduction bands overlap by at least 0.51 eV. Without it there is none, as they overlap by at least 0.64 eV. The two overlaps come from different k-points, so a change in them needn't all be the coupling's."]}, "run_times": {"relaxation_and_ground_state": ["The learned potential PET-MAD, first guess at the structure, which DFT may not use (8 atoms): 10 s on 4 vCPUs (Intel Xeon).", "Our DFT code, r²SCAN single point, 5 runs (8 atoms): from 6 s (256 k-points, light settings) to 13 s (256 k-points, spin-polarised, light settings) on 4 vCPUs (AMD EPYC), summing to 51 s.", "Our DFT code, r²SCAN relaxation (8 atoms, 288 k-points, 6 steps): 22 s on 4 vCPUs (AMD EPYC).", "Our DFT code, r²SCAN single point with band energies, 3 runs (8 atoms, 392 k-points): from 11 s (bands at 25 k-points) to 15 s (bands at 186 k-points) on 4 vCPUs (AMD EPYC), summing to 39 s.", "Our DFT code, r²SCAN single point with band energies (8 atoms, 392 k-points, bands at 559 k-points): 11 s on 16 vCPUs (AMD EPYC).", "Our DFT code, r²SCAN single point with density of states (8 atoms, 245 k-points, 1,960-point k-mesh for the density of states): 14 s on 4 vCPUs (AMD EPYC).", "Our DFT code, r²SCAN+SOC single point with density of states (8 atoms, 245 k-points, 1,960-point k-mesh for the density of states): 17 s on 16 vCPUs (AMD EPYC).", "Our DFT code, r²SCAN+SOC single point with band energies (8 atoms, 245 k-points, bands at 12 k-points): 7 s on 16 vCPUs (AMD EPYC).", "Together these used 18 vCPU-minutes."]}}